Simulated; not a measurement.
{"formula": "Ta3Cr2Ru", "space_group": "P4/mmm", "property": "magnetic moments under pressure", "method": {"name": "r²SCAN, from cells of slightly less and more volume with the shape and atoms relaxed, at 0 K", "program": "dft", "known_error": "In our tests of r²SCAN on three strongly magnetic metals, the net moment's fall with pressure was within 12% of the measured one in two of them, but three times too small in YFe₂, and in 29 crystals whose d ln m/d ln V was 1 or more, another meta-GGA found no magnetic order in half, and typically differed by a factor of two in the rest."}, "notes": ["The values leave out spin–orbit coupling.", "The remaining notes are on the crystal's structure and ground state.", "r²SCAN puts the magnetic metals Cr, Fe and Co too low in energy beside many of their compounds, so one that has been made can seem unstable, most of all where that element is among its competing phases.", "r²SCAN can give a metal moments that are too large, or that the real one lacks, and can choose the wrong order."], "structure": {"cell": {"a": 3.104, "c": 9.363}, "sites": [["Ta", "1a", 0, 0, 0], ["Ta", "2g", 0, 0, 0.3257], ["Cr", "2h", 0.5, 0.5, 0.1666], ["Ru", "1d", 0.5, 0.5, 0.5]], "relaxed_in": "r²SCAN", "starting_structure": "a calculated one from the Alexandria database"}, "values": {"log_moment_slope_with_log_volume": 4.68, "hydrostatic_bulk_modulus_GPa": 238}, "ground_state": {"method": "r²SCAN", "program": "dft", "energy_above_hull_meV_per_atom": 39, "magnetic_order": "ferromagnetic"}, "notes_on_the_results": {"notes": ["With 2% less and more volume (steps of 0.02 in ln V), and the shape and atoms relaxed, in the same magnetic order, the pressure changes by +4.97 and −4.56 GPa, which is a bulk modulus of 238 GPa. Each 1% of volume changes a by 0.33% and c by 0.33%.", "The integral of the spin density's size, which is 0.36 μB per atom, changes by −8.93% when squeezed and by +9.78% when stretched, so d ln m/d ln V is 4.68. The net moment changes by −0.037 and +0.033 μB per formula unit."]}, "run_times": {"this_property": ["r²SCAN relaxation in a fixed cell, 5 runs (6 atoms, 968 k-points, spin-polarised): from 6 s (1 step) to 29 s (3 steps) on 16 vCPUs, summing to 66 s."]}}